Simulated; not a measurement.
{"material": "amorphous Ga₀.₈Nb₀.₂O₁.₇ on monolayer MoS₂", "family": "amorphous insulators on monolayer channels", "design": {"channel": "MoS2", "host": "Ga", "guest": "Nb", "share": 0.2, "nitrogen": 0}, "what": "one periodic stack of amorphous Ga₀.₈Nb₀.₂O₁.₇ and monolayer MoS₂, with two interfaces", "formula": "Ga40Mo12Nb10H8O89S24", "method": "A stack is periodic, with one perfect trigonal prismatic sheet of 12 formula units between the two faces of a film of the insulator. The film was melted and quenched alone by the learned potential PET-MAD, with every mass set to 25 u, and four hydrogens on each face, which extra anions balance (two H₂O in an oxide). Restraints kept it within 21 Å, the anions apart, and each hydrogen on an anion near its face. That potential, with D3's dispersion, laid the sheet on the film and set the stack's height. Then r²SCAN+rVV10 relaxed its atoms for up to about eight steps at Γ, and r²SCAN at one other k-point lined up the sheet and the film's middle by the potentials at their atoms. The insulator's edges are medians over 6 cells of the glass alone, which PET-MAD quenched and r²SCAN relaxed. They are from PBE0 with 1/ε∞ of exact exchange, in one snapshot of PET-MAD's zero-point and 300 K vibrations. The sheet is cut from the 2H crystal, as r²SCAN+rVV10 relaxes that. Its edges are the free sheet's in HSE06, each moved as spin–orbit coupling moves r²SCAN's. The code is our DFT code, but for the crystal, the spin–orbit shifts and the glass's ε∞, which are VASP's.", "check_against_measurements": {"summary": "This method failed its check, against 20 barriers for holes by photoemission on MoS₂ and WS₂ of one or more layers. A change of insulator was 1.31 eV off (root mean square), where 0.5 was allowed and predicting no change gives 1.28. The values were 1.0 eV off, and the worst, one each of TiO₂ and ZnO, 2.5 eV. Three changes of channel on silica were 0.95 eV off, against 0.57. Six conduction edges by internal photoemission were from 0.4 eV too low to 1.4 eV too high. These figures are from before hydrogen was tethered to the anions in the melt. The channel's gap, which the barrier for electrons subtracts, is unchecked, as are the density, the permittivity and the bonds.", "properties": {}}, "caveats": ["The barriers rest on the dipoles of the film's faces, which the potential and the assumed amount of hydrogen set, and the standard errors leave that out. The potential feels no long-range field, and nothing keeps a film unpolarised. So a stack's barriers are for the film's middle, between faces whose own can differ by 2 eV. An insulator that is grown on a sheet may meet it quite differently, and its screening of the sheet's gap isn't included.", "A stack has a gap if r²SCAN gives it over 0.3 eV at its one k-point. The others are averaged in, and the mean is unsound if they are the majority.", "By our own rule, a cell is partly crystallised if its cations' strongest Bragg peak is over half a perfect crystal's. Glassy ones have 0.15 to 0.4 of it, and some lie between.", "The hybrid's gaps of these glasses can miss those of real films by about 2 eV either way. Silica's is 9.9 eV against a measured 8.9 (Afanas'ev and Stesmans, 2000).", "The quick quench leaves defects in some films, such as molecules of water, or silicon with under four anions."], "this_stack": {"electron_barrier_ev": 0.876, "hole_barrier_ev": 2.442, "r2scan_gap_at_one_k_point_ev": 2.123}, "mean_of_all_stacks": {"electron_barrier_ev": 0.733, "hole_barrier_ev": 2.585, "percent_with_a_gap": 100.0}, "partly_crystallised": false, "strongest_bragg_peak_of_the_cations": 0.264, "closest_pair_across_without_hydrogen": {"atoms": "S–O", "angstrom": 2.84}, "hydrogens_on_no_anion": 0, "oxygens_with_two_or_more_hydrogens": 0, "quench_ps": 15.0, "structure_from_learned_potential": {"lattice_angstrom": [[11.0, 0.0, 0.0], [-5.5, 9.526, 0.0], [0.0, 0.0, 26.376]], "sites_fractional": [["Mo", 0.1777, 0.6949, 0.0599], ["S", 0.843, 0.36, 0.001], ["S", 0.843, 0.3601, 0.1189], ["Mo", 0.3437, 0.0276, 0.0605], ["S", 0.0104, 0.6941, 0.0007], ["S", 0.0117, 0.6979, 0.1175], ["Mo", 0.1762, 0.1939, 0.0609], ["S", 0.8411, 0.8603, 0.0015], ["S", 0.8451, 0.8622, 0.1193], ["Mo", 0.3433, 0.5285, 0.0616], ["S", 0.01, 0.1936, 0.0016], ["S", 0.0093, 0.1942, 0.1196], ["Mo", 0.5103, 0.8613, 0.061], ["S", 0.1781, 0.5271, 0.0017], ["S", 0.175, 0.528, 0.1196], ["Mo", 0.5108, 0.3607, 0.0616], ["S", 0.1788, 0.0296, 0.0011], ["S", 0.1763, 0.027, 0.1192], ["Mo", 0.676, 0.6943, 0.0613], ["S", 0.3456, 0.3631, 0.0034], ["S", 0.3428, 0.3607, 0.1202], ["Mo", 0.8431, 0.0277, 0.0605], ["S", 0.5089, 0.6945, 0.0028], ["S", 0.5099, 0.6951, 0.1204], ["Mo", 0.6764, 0.1929, 0.0603], ["S", 0.3452, 0.8621, 0.0015], ["S", 0.3428, 0.8612, 0.1194], ["Mo", 0.8439, 0.5274, 0.0601], ["S", 0.5095, 0.1945, 0.002], ["S", 0.5102, 0.193, 0.1199], ["Mo", 0.0108, 0.8624, 0.0593], ["S", 0.6761, 0.5278, 0.0025], ["S", 0.6789, 0.5285, 0.1201], ["Mo", 0.0097, 0.3601, 0.0603], ["S", 0.6764, 0.0263, 0.0016], ["S", 0.6775, 0.028, 0.1197], ["Ga", 0.7675, 0.5665, 0.3385], ["O", 0.8198, 0.457, 0.6413], ["Ga", 0.5121, 0.945, 0.8372], ["O", 0.9224, 0.1936, 0.6277], ["O", 0.246, 0.1002, 0.4384], ["Ga", 0.7111, 0.6082, 0.5426], ["O", 0.5931, 0.049, 0.7802], ["O", 0.042, 0.535, 0.5679], ["Ga", 0.7254, 0.399, 0.7031], ["Ga", 0.44, 0.4551, 0.322], ["Nb", 0.2626, 0.9937, 0.5029], ["Ga", 0.1796, 0.3596, 0.4006], ["Ga", 0.0188, 0.5483, 0.638], ["O", 0.6749, 0.934, 0.5966], ["O", 0.1694, 0.8083, 0.5461], ["O", 0.9168, 0.5668, 0.312], ["O", 0.9831, 0.1266, 0.5462], ["O", 0.0853, 0.8292, 0.7594], ["Ga", 0.2593, 0.8641, 0.6135], ["O", 0.541, 0.8813, 0.3142], ["Ga", 0.2316, 0.0979, 0.3682], ["O", 0.7935, 0.7248, 0.8123], ["O", 0.9344, 0.9989, 0.7527], ["O", 0.1728, 0.6531, 0.2859], ["O", 0.9979, 0.5762, 0.4705], ["Ga", 0.2275, 0.6098, 0.5512], ["O", 0.3429, 0.4485, 0.7252], ["O", 0.8815, 0.685, 0.5827], ["O", 0.5942, 0.6887, 0.4431], ["O", 0.5756, 0.0928, 0.8805], ["O", 0.3625, 0.206, 0.7038], ["O", 0.2397, 0.2136, 0.7967], ["O", 0.4294, 0.0042, 0.5272], ["O", 0.0679, 0.2184, 0.7032], ["O", 0.6234, 0.2076, 0.6959], ["Nb", 0.5616, 0.0175, 0.7107], ["O", 0.7103, 0.9946, 0.6937], ["O", 0.3308, 0.2137, 0.5223], ["O", 0.75, 0.1714, 0.2555], ["O", 0.883, 0.9378, 0.4364], ["Ga", 0.8052, 0.4516, 0.4571], ["Ga", 0.9525, 0.0944, 0.3814], ["Ga", 0.7076, 0.0508, 0.3087], ["O", 0.7677, 0.0962, 0.4959], ["O", 0.3493, 0.5356, 0.5594], ["O", 0.2491, 0.8662, 0.4537], ["Ga", 0.2861, 0.6063, 0.3328], ["O", 0.0307, 0.3028, 0.8027], ["O", 0.5546, 0.7084, 0.7543], ["O", 0.7651, 0.2997, 0.4166], ["O", 0.3234, 0.8741, 0.8306], ["O", 0.589, 0.624, 0.8967], ["O", 0.7685, 0.5557, 0.4107], ["Ga", 0.115, 0.3266, 0.6459], ["Ga", 0.4797, 0.4336, 0.881], ["O", 0.0438, 0.012, 0.3508], ["Nb", 0.2057, 0.7659, 0.7798], ["O", 0.7558, 0.7276, 0.352], ["O", 0.3224, 0.4234, 0.4509], ["O", 0.2836, 0.4574, 0.2876], ["Ga", 0.114, 0.2935, 0.2798], ["O", 0.5602, 0.8106, 0.8513], ["O", 0.0483, 0.2653, 0.3454], ["Ga", 0.6977, 0.3599, 0.5866], ["O", 0.5362, 0.2735, 0.7938], ["Ga", 0.4328, 0.8669, 0.4854], ["O", 0.5855, 0.606, 0.2704], ["O", 0.7901, 0.933, 0.2882], ["O", 0.2503, 0.0347, 0.6031], ["O", 0.8291, 0.3618, 0.8376], ["O", 0.9769, 0.9691, 0.6372], ["Ga", 0.6245, 0.651, 0.7003], ["O", 0.591, 0.4088, 0.3302], ["Ga", 0.382, 0.2934, 0.4573], ["O", 0.485, 0.482, 0.8139], ["O", 0.5263, 0.9674, 0.4283], ["Nb", 0.7991, 0.1087, 0.5669], ["Ga", 0.9966, 0.5196, 0.2594], ["Ga", 0.7116, 0.1145, 0.4323], ["O", 0.0483, 0.7408, 0.3858], ["Nb", 0.1227, 0.7823, 0.3234], ["O", 0.1651, 0.5178, 0.3896], ["Ga", 0.6248, 0.7631, 0.3141], ["Ga", 0.4349, 0.5888, 0.4873], ["Ga", 0.1594, 0.6689, 0.427], ["O", 0.5184, 0.3223, 0.6071], ["O", 0.6337, 0.6606, 0.5957], ["O", 0.5388, 0.2973, 0.4381], ["O", 0.0312, 0.8392, 0.2769], ["Ga", 0.3913, 0.3676, 0.5664], ["O", 0.7757, 0.0649, 0.3753], ["Ga", 0.1081, 0.0827, 0.5862], ["O", 0.6055, 0.4715, 0.7145], ["O", 0.8207, 0.7422, 0.6972], ["Ga", 0.9114, 0.8221, 0.7625], ["O", 0.1474, 0.5007, 0.658], ["O", 0.2936, 0.766, 0.367], ["Ga", 0.0704, 0.1805, 0.7701], ["O", 0.2253, 0.274, 0.6082], ["O", 0.5275, 0.7829, 0.52], ["Ga", 0.6125, 0.6806, 0.8177], ["O", 0.8377, 0.7115, 0.4913], ["O", 0.8884, 0.4486, 0.7382], ["Ga", 0.9885, 0.6587, 0.5322], ["O", 0.3423, 0.7521, 0.5982], ["O", 0.3125, 0.2945, 0.3632], ["O", 0.083, 0.136, 0.2483], ["O", 0.9208, 0.5527, 0.2046], ["O", 0.0799, 0.9761, 0.5235], ["Nb", 0.6342, 0.2653, 0.8487], ["Nb", 0.9921, 0.4475, 0.7933], ["Ga", 0.977, 0.9742, 0.2822], ["O", 0.5949, 0.3626, 0.8965], ["O", 0.0492, 0.2046, 0.4384], ["Ga", 0.3641, 0.6356, 0.7228], ["O", 0.0021, 0.3586, 0.2472], ["Nb", 0.5236, 0.7449, 0.5923], ["Ga", 0.4061, 0.1542, 0.6433], ["O", 0.4614, 0.622, 0.3514], ["O", 0.1914, 0.5824, 0.758], ["O", 0.0691, 0.6236, 0.8263], ["O", 0.4216, 0.9931, 0.654], ["O", 0.5281, 0.4912, 0.5177], ["Ga", 0.0066, 0.0642, 0.484], ["O", 0.7617, 0.4615, 0.5271], ["Nb", 0.4157, 0.3452, 0.7518], ["Ga", 0.9413, 0.785, 0.6413], ["Ga", 0.6, 0.2801, 0.3771], ["O", 0.4846, 0.6732, 0.6644], ["O", 0.3755, 0.8228, 0.7315], ["O", 0.0888, 0.7431, 0.6517], ["O", 0.2931, 0.3122, 0.8877], ["O", 0.5756, 0.1278, 0.3416], ["Nb", 0.7705, 0.7376, 0.4284], ["O", 0.2834, 0.9798, 0.3372], ["Ga", 0.4458, 0.9445, 0.3612], ["Ga", 0.9027, 0.0534, 0.6825], ["O", 0.7052, 0.2034, 0.5791], ["O", 0.2905, 0.6654, 0.4822], ["H", 0.9058, 0.6292, 0.2134], ["H", 0.9002, 0.2784, 0.2469], ["H", 0.6894, 0.211, 0.2581], ["H", 0.5433, 0.6029, 0.238], ["H", 0.6771, 0.6421, 0.9112], ["H", 0.265, 0.2593, 0.9188], ["H", 0.2492, 0.2425, 0.8336], ["H", 0.5599, 0.7898, 0.887]]}, "structure_after_r2scan": {"lattice_angstrom": [[11.0, 0.0, 0.0], [-5.5, 9.526, 0.0], [0.0, 0.0, 26.376]], "sites_fractional": [["Mo", 0.2636, 0.7616, 0.0602], ["S", 0.9299, 0.4272, 0.0007], ["S", 0.9314, 0.4287, 0.1189], ["Mo", 0.4302, 0.0946, 0.0609], ["S", 0.0976, 0.7618, 0.0006], ["S", 0.0968, 0.7618, 0.1189], ["Mo", 0.2633, 0.2613, 0.0605], ["S", 0.9301, 0.9286, 0.001], ["S", 0.9304, 0.9274, 0.1197], ["Mo", 0.4304, 0.5953, 0.0603], ["S", 0.0963, 0.2605, 0.0012], ["S", 0.0972, 0.262, 0.1198], ["Mo", 0.5971, 0.929, 0.0611], ["S", 0.264, 0.5951, 0.0009], ["S", 0.2631, 0.5945, 0.1195], ["Mo", 0.5974, 0.4278, 0.0603], ["S", 0.2644, 0.0952, 0.0012], ["S", 0.2626, 0.0943, 0.1197], ["Mo", 0.7634, 0.7617, 0.0601], ["S", 0.4307, 0.428, 0.0014], ["S", 0.4306, 0.4284, 0.1196], ["Mo", 0.9304, 0.0948, 0.0607], ["S", 0.5966, 0.7637, 0.0016], ["S", 0.597, 0.7612, 0.1198], ["Mo", 0.7642, 0.2611, 0.0607], ["S", 0.4309, 0.9286, 0.0015], ["S", 0.4293, 0.9276, 0.1201], ["Mo", 0.9307, 0.5949, 0.0598], ["S", 0.597, 0.2596, 0.0021], ["S", 0.5977, 0.2617, 0.1201], ["Mo", 0.0969, 0.9281, 0.0599], ["S", 0.7632, 0.5946, 0.0008], ["S", 0.7641, 0.5952, 0.1188], ["Mo", 0.0971, 0.4278, 0.06], ["S", 0.7637, 0.0945, 0.0015], ["S", 0.7646, 0.0953, 0.1203], ["Ga", 0.7352, 0.5478, 0.3373], ["O", 0.8008, 0.438, 0.6409], ["Ga", 0.5008, 0.9305, 0.8378], ["O", 0.9085, 0.1702, 0.6269], ["O", 0.1718, 0.0811, 0.4461], ["Ga", 0.6867, 0.5809, 0.5404], ["O", 0.5809, 0.0323, 0.7804], ["O", 0.0221, 0.5168, 0.5677], ["Ga", 0.7105, 0.3824, 0.7036], ["Ga", 0.4062, 0.4429, 0.3224], ["Nb", 0.2371, 0.9735, 0.506], ["Ga", 0.1428, 0.3428, 0.3993], ["Ga", 0.9994, 0.5273, 0.6382], ["O", 0.6634, 0.9063, 0.5956], ["O", 0.1533, 0.7868, 0.5478], ["O", 0.8832, 0.5463, 0.3114], ["O", 0.9661, 0.1099, 0.5419], ["O", 0.0726, 0.8145, 0.7595], ["Ga", 0.2433, 0.846, 0.6148], ["O", 0.5142, 0.8676, 0.3138], ["Ga", 0.2199, 0.0963, 0.375], ["O", 0.7794, 0.7061, 0.8116], ["O", 0.9185, 0.981, 0.7526], ["O", 0.1466, 0.6481, 0.288], ["O", 0.9799, 0.5632, 0.4711], ["Ga", 0.2088, 0.5971, 0.5508], ["O", 0.3316, 0.4341, 0.7263], ["O", 0.8584, 0.6655, 0.5818], ["O", 0.5689, 0.6706, 0.4424], ["O", 0.563, 0.0795, 0.8808], ["O", 0.3465, 0.19, 0.7044], ["O", 0.224, 0.1955, 0.7976], ["O", 0.4063, 0.9805, 0.5284], ["O", 0.0568, 0.1986, 0.7023], ["O", 0.6092, 0.1911, 0.697], ["Nb", 0.5474, 0.001, 0.711], ["O", 0.6948, 0.9768, 0.6932], ["O", 0.3218, 0.1924, 0.5222], ["O", 0.727, 0.1552, 0.2536], ["O", 0.8581, 0.9187, 0.4367], ["Ga", 0.7924, 0.4452, 0.4567], ["Ga", 0.9244, 0.0816, 0.3801], ["Ga", 0.6813, 0.0397, 0.3088], ["O", 0.7309, 0.0679, 0.4969], ["O", 0.3292, 0.519, 0.5578], ["O", 0.2142, 0.8579, 0.4532], ["Ga", 0.2595, 0.5968, 0.3332], ["O", 0.019, 0.289, 0.8007], ["O", 0.5415, 0.6914, 0.7563], ["O", 0.7032, 0.2739, 0.4244], ["O", 0.3116, 0.8584, 0.8308], ["O", 0.5789, 0.6087, 0.8969], ["O", 0.7292, 0.526, 0.4103], ["Ga", 0.0977, 0.3063, 0.6449], ["Ga", 0.465, 0.417, 0.8835], ["O", 0.028, 0.0084, 0.3522], ["Nb", 0.1932, 0.7512, 0.7801], ["O", 0.7294, 0.7103, 0.3527], ["O", 0.2884, 0.404, 0.4523], ["O", 0.2534, 0.4506, 0.2872], ["Ga", 0.0829, 0.2862, 0.2792], ["O", 0.5511, 0.7976, 0.8525], ["O", 0.0067, 0.2524, 0.3431], ["Ga", 0.6795, 0.3353, 0.5868], ["O", 0.522, 0.2572, 0.7937], ["Ga", 0.4232, 0.8534, 0.4876], ["O", 0.5584, 0.5939, 0.2716], ["O", 0.7681, 0.9224, 0.2917], ["O", 0.2301, 0.0148, 0.6041], ["O", 0.8152, 0.3448, 0.8355], ["O", 0.9567, 0.9476, 0.637], ["Ga", 0.6106, 0.6335, 0.7024], ["O", 0.5557, 0.3928, 0.3307], ["Ga", 0.3436, 0.2724, 0.4587], ["O", 0.4679, 0.464, 0.816], ["O", 0.4981, 0.9493, 0.4283], ["Nb", 0.7825, 0.0841, 0.5656], ["Ga", 0.973, 0.5179, 0.2576], ["Ga", 0.6831, 0.0961, 0.4335], ["O", 0.015, 0.7217, 0.3864], ["Nb", 0.0967, 0.7751, 0.3254], ["O", 0.139, 0.5065, 0.3901], ["Ga", 0.5994, 0.7521, 0.315], ["Ga", 0.4114, 0.5698, 0.4865], ["Ga", 0.1403, 0.661, 0.4271], ["O", 0.5005, 0.3012, 0.607], ["O", 0.6004, 0.6213, 0.5932], ["O", 0.4118, 0.192, 0.4141], ["O", 0.005, 0.8291, 0.2782], ["Ga", 0.3754, 0.3475, 0.5665], ["O", 0.746, 0.0495, 0.3764], ["Ga", 0.0841, 0.0612, 0.5859], ["O", 0.5912, 0.4545, 0.7165], ["O", 0.8056, 0.7229, 0.6975], ["Ga", 0.8983, 0.805, 0.7623], ["O", 0.1273, 0.4786, 0.6573], ["O", 0.2683, 0.755, 0.3688], ["Ga", 0.0557, 0.163, 0.7694], ["O", 0.2073, 0.254, 0.6061], ["O", 0.5101, 0.763, 0.5205], ["Ga", 0.5992, 0.6627, 0.8198], ["O", 0.8128, 0.685, 0.4897], ["O", 0.8776, 0.4366, 0.7367], ["Ga", 0.9708, 0.644, 0.5334], ["O", 0.326, 0.7329, 0.5996], ["O", 0.2684, 0.2878, 0.3616], ["O", 0.0547, 0.1285, 0.2483], ["O", 0.9254, 0.5847, 0.2037], ["O", 0.0533, 0.948, 0.5273], ["Nb", 0.6215, 0.251, 0.8486], ["Nb", 0.9788, 0.4326, 0.7923], ["Ga", 0.9579, 0.9693, 0.2846], ["O", 0.5876, 0.353, 0.8956], ["O", 0.0047, 0.1947, 0.438], ["Ga", 0.3543, 0.6209, 0.725], ["O", 0.9758, 0.3557, 0.2443], ["Nb", 0.504, 0.7209, 0.5928], ["Ga", 0.3857, 0.1351, 0.6439], ["O", 0.4348, 0.6115, 0.352], ["O", 0.1795, 0.5687, 0.7577], ["O", 0.0558, 0.6085, 0.8257], ["O", 0.4044, 0.9761, 0.6549], ["O", 0.5014, 0.4624, 0.513], ["Ga", 0.0022, 0.052, 0.4789], ["O", 0.7338, 0.4344, 0.5267], ["Nb", 0.4009, 0.3275, 0.7534], ["Ga", 0.923, 0.7645, 0.6408], ["Ga", 0.566, 0.261, 0.3743], ["O", 0.4734, 0.6584, 0.6657], ["O", 0.3641, 0.808, 0.7323], ["O", 0.0695, 0.7223, 0.6513], ["O", 0.2808, 0.2869, 0.8899], ["O", 0.5556, 0.1134, 0.3391], ["Nb", 0.7466, 0.7218, 0.428], ["O", 0.2573, 0.9678, 0.3409], ["Ga", 0.4205, 0.9331, 0.361], ["Ga", 0.8872, 0.0355, 0.6822], ["O", 0.693, 0.1816, 0.5822], ["O", 0.2717, 0.658, 0.4821], ["H", 0.9251, 0.6677, 0.2157], ["H", 0.8753, 0.2734, 0.2442], ["H", 0.6609, 0.1886, 0.2527], ["H", 0.5284, 0.5918, 0.2371], ["H", 0.6661, 0.6271, 0.9126], ["H", 0.2562, 0.2268, 0.9193], ["H", 0.2341, 0.2222, 0.8348], ["H", 0.5517, 0.7785, 0.8883]]}, "definitions": "The barrier for holes is the channel's valence edge less the insulator's, and that for electrons is the insulator's conduction edge less the channel's. By our own rule, the glass's valence edge passes over one filled level for every 20 anions, which in oxides usually puts it 0.2 to 0.7 eV under the highest, and with nitrogen can put it further. Its conduction edge passes over up to as many empty levels that are spread over fewer than ten atoms.", "run_times": ["r²SCAN and HSE06 on the channel in our DFT code, 2 runs (3 to 12 atoms): 8 to 30 s each on 16 vCPUs (AMD EPYC, Intel Xeon).", "melt, quench and vibrations of the glass with PET-MAD, 6 runs (119 atoms): 2,538 to 2,994 s each on 4 vCPUs (AMD EPYC).", "r²SCAN relaxation of the glass in our DFT code, 6 runs (119 atoms): 226 to 784 s each on 16 vCPUs (AMD EPYC).", "levels of the glass in our DFT code, once with HSE06 and twice with dielectric-dependent PBE0, 6 runs (119 atoms): 378 to 863 s each on 16 vCPUs (AMD EPYC, Intel Xeon).", "melt and quench of the film with PET-MAD, 16 runs (147 atoms): 2,465 to 3,676 s each on 4 vCPUs (AMD EPYC).", "relaxation of the sheet on the film with PET-MAD and D3, 16 runs (183 atoms): 520 to 2,591 s each on 4 vCPUs (AMD EPYC).", "r²SCAN+rVV10 relaxation of the stack in our DFT code, 16 runs (183 atoms): 68 to 281 s each on 16 vCPUs (AMD EPYC, Intel Xeon)."]}